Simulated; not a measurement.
{"material": "amorphous La₀.₈Ti₀.₂O₁.₃₇N₀.₁₅ on 4H-SiC", "family": "amorphous insulators on GaN and silicon carbide", "design": {"channel": "4H-SiC", "host": "La", "guest": "Ti", "share": 0.2, "nitrogen": 0.1}, "what": "one cell of amorphous La₀.₈Ti₀.₂O₁.₃₇N₀.₁₅", "formula": "La32Ti8N6O55", "method": "Quenched from the melt with the learned potential PET-MAD, which also gave the vibrations, and relaxed with its cell in r²SCAN (our DFT code). The gap with vibrations is from one snapshot, so its difference from the gap at rest is noisy. A gap is at Γ. It passes over one filled level for every 20 anions, and up to as many empty ones that are spread over fewer than ten atoms. The optical permittivity is from r²SCAN in VASP.", "check_against_measurements": {"summary": "Barriers for holes were compared with 18 photoemission values from three groups, mostly of simple oxides on GaN. A change of insulator within one group's values was 0.63 eV off, against 1.03 eV for predicting no change, but among the metal oxides alone it was hardly better than predicting no change. Barriers for electrons failed the same check (1.6 eV off, no better than no change), and oxynitrides, the interface's own dipole and the other properties are unchecked.", "properties": {"barrier for holes": {"bar": "missed, with an error in a change of 0.63 eV, where 0.5 was allowed and predicting no change gives 1.03", "least_change_taken_as_resolved": "0.65 eV"}}, "failed": {"barrier for electrons": "an error in a change of 1.63 eV, against a bar of 0.50 and 1.60 for predicting no change"}}, "known_limit": "Against 12 measured cases on GaN and SiC, ten of this method's conduction edges were within about 0.8 eV, as often high as low. MgO's was about 3 eV too low, and that of an oxide of Al and Ti 1.5 eV too high. So a change in the barrier for electrons between insulators was no better than predicting none.", "caveats": ["By our own rule, a cell is partly crystallised if its cations' strongest Bragg peak is over half a perfect crystal's. Glassy ones have 0.15 to 0.4 of it, and some lie between.", "The hybrid's gaps of these glasses can miss those of real films by about 2 eV either way. Silica's is 9.9 eV against a measured 8.9 (Afanas'ev and Stesmans, 2000), and MgO's barriers on GaN are 2.3 eV for holes and 0.1 for electrons, against a measured 1.2 and 2.8 (Supardan and colleagues, 2019)."], "quench_ps": 14.1, "partly_crystallised": false, "density_g_cm3": 5.598, "optical_permittivity_zz": 4.443, "gap_ev": {"r2scan": 3.533, "hse06": 4.466, "dielectric_dependent_pbe0": 5.008, "dielectric_dependent_pbe0_with_vibrations": 4.91}, "cations": {"La": {"anions_around": 6.281, "median_bond_angstrom": 2.474}, "Ti": {"anions_around": 4.375, "median_bond_angstrom": 1.861}}, "largest_force_left_ev_angstrom": 0.03, "structure_from_learned_potential": {"lattice_angstrom": [[11.885, 0.0, 0.0], [0.0, 11.885, 0.0], [0.0, 0.0, 11.885]], "sites_fractional": [["La", 0.8263, 0.4211, 0.0054], ["La", 0.5258, 0.3393, 0.4772], ["O", 0.1186, 0.9223, 0.1093], ["Ti", 0.6954, 0.8186, 0.4711], ["La", 0.3438, 0.4431, 0.7074], ["O", 0.9152, 0.3566, 0.1694], ["O", 0.8873, 0.0933, 0.254], ["La", 0.0209, 0.2604, 0.3032], ["O", 0.0988, 0.1446, 0.137], ["O", 0.87, 0.3728, 0.6156], ["La", 0.8445, 0.7361, 0.2143], ["N", 0.0109, 0.1406, 0.8948], ["O", 0.4291, 0.1461, 0.4455], ["La", 0.7389, 0.2371, 0.2227], ["La", 0.2769, 0.9569, 0.9769], ["La", 0.851, 0.4862, 0.4364], ["Ti", 0.4901, 0.8956, 0.8421], ["Ti", 0.1739, 0.0426, 0.2245], ["O", 0.8544, 0.3371, 0.8347], ["O", 0.3695, 0.7781, 0.1439], ["La", 0.2543, 0.7687, 0.7033], ["O", 0.5954, 0.0906, 0.1796], ["O", 0.3361, 0.3627, 0.3721], ["O", 0.7812, 0.0392, 0.8876], ["O", 0.7254, 0.7207, 0.5914], ["Ti", 0.3047, 0.4539, 0.2519], ["O", 0.8318, 0.2906, 0.4017], ["N", 0.3628, 0.8051, 0.8637], ["La", 0.146, 0.5466, 0.4852], ["O", 0.6438, 0.723, 0.1289], ["La", 0.1752, 0.2671, 0.9859], ["La", 0.62, 0.1089, 0.9799], ["N", 0.5005, 0.9504, 0.9856], ["La", 0.0279, 0.7522, 0.9355], ["La", 0.5245, 0.8802, 0.1798], ["O", 0.9481, 0.9364, 0.618], ["O", 0.9726, 0.5646, 0.5668], ["O", 0.0289, 0.4457, 0.3638], ["N", 0.5364, 0.2403, 0.851], ["La", 0.4231, 0.1812, 0.2469], ["La", 0.6013, 0.5301, 0.2242], ["O", 0.3161, 0.016, 0.1785], ["O", 0.4758, 0.0275, 0.7473], ["O", 0.3185, 0.8579, 0.3975], ["La", 0.9371, 0.034, 0.0669], ["O", 0.6977, 0.5523, 0.8385], ["O", 0.2623, 0.5884, 0.3176], ["O", 0.2718, 0.1073, 0.8554], ["O", 0.4502, 0.7929, 0.613], ["O", 0.1008, 0.9487, 0.3429], ["La", 0.3499, 0.6533, 0.9996], ["O", 0.6494, 0.3931, 0.0812], ["La", 0.2464, 0.203, 0.5126], ["La", 0.7669, 0.9499, 0.717], ["O", 0.3878, 0.2488, 0.6498], ["O", 0.8706, 0.7882, 0.8101], ["La", 0.0161, 0.448, 0.7493], ["O", 0.6234, 0.8173, 0.8098], ["O", 0.1885, 0.3907, 0.1778], ["La", 0.7377, 0.7243, 0.9473], ["O", 0.5785, 0.3179, 0.2959], ["O", 0.8042, 0.204, 0.0203], ["O", 0.3677, 0.2568, 0.0816], ["O", 0.1636, 0.3932, 0.6231], ["O", 0.1641, 0.6656, 0.0587], ["O", 0.0849, 0.6487, 0.7658], ["O", 0.0607, 0.4212, 0.942], ["La", 0.0791, 0.0446, 0.7261], ["La", 0.6746, 0.3537, 0.7412], ["La", 0.9065, 0.9977, 0.4281], ["Ti", 0.8456, 0.2386, 0.5597], ["O", 0.4094, 0.5036, 0.1459], ["O", 0.8751, 0.8483, 0.0529], ["O", 0.1305, 0.8908, 0.8296], ["O", 0.6848, 0.2508, 0.5732], ["N", 0.2321, 0.0054, 0.5781], ["O", 0.8323, 0.8165, 0.3955], ["O", 0.1326, 0.7724, 0.53], ["O", 0.3103, 0.6024, 0.5922], ["O", 0.4284, 0.5451, 0.8556], ["La", 0.4704, 0.3816, 0.9825], ["La", 0.4745, 0.9825, 0.5471], ["La", 0.0408, 0.519, 0.1527], ["Ti", 0.4018, 0.1829, 0.7905], ["O", 0.3202, 0.3206, 0.8567], ["O", 0.5416, 0.4587, 0.645], ["O", 0.0235, 0.6791, 0.2641], ["O", 0.786, 0.5585, 0.271], ["N", 0.6927, 0.9595, 0.527], ["O", 0.9869, 0.1674, 0.5042], ["La", 0.421, 0.6839, 0.4438], ["La", 0.1884, 0.7727, 0.2315], ["O", 0.8943, 0.6131, 0.0328], ["La", 0.5742, 0.6449, 0.7103], ["Ti", 0.192, 0.9038, 0.4689], ["La", 0.9453, 0.7397, 0.6362], ["Ti", 0.8686, 0.1788, 0.8621], ["O", 0.8561, 0.1462, 0.7002], ["O", 0.5671, 0.8101, 0.3791], ["O", 0.2063, 0.154, 0.3293], ["O", 0.5398, 0.5348, 0.4067]]}, "structure_after_r2scan": {"lattice_angstrom": [[11.608, -0.264, -0.022], [-0.264, 12.342, 0.547], [-0.022, 0.547, 12.022]], "sites_fractional": [["La", 0.8246, 0.407, 0.9866], ["La", 0.5133, 0.3545, 0.4725], ["O", 0.1192, 0.9389, 0.1119], ["Ti", 0.6789, 0.8261, 0.4956], ["La", 0.3348, 0.4739, 0.696], ["O", 0.8995, 0.3504, 0.1804], ["O", 0.8663, 0.0668, 0.2517], ["La", 0.0403, 0.2683, 0.2983], ["O", 0.0847, 0.1495, 0.1439], ["O", 0.9375, 0.3452, 0.6011], ["La", 0.8225, 0.7406, 0.2786], ["N", 0.0188, 0.1403, 0.8928], ["O", 0.4418, 0.1488, 0.4478], ["La", 0.7406, 0.218, 0.2262], ["La", 0.2788, 0.9516, 0.9704], ["La", 0.8397, 0.4474, 0.446], ["Ti", 0.5117, 0.894, 0.8577], ["Ti", 0.1752, 0.0467, 0.2188], ["O", 0.841, 0.3215, 0.8183], ["O", 0.3523, 0.8089, 0.1234], ["La", 0.2517, 0.7774, 0.7005], ["O", 0.5792, 0.0997, 0.1716], ["O", 0.3247, 0.3508, 0.3578], ["O", 0.784, 0.0345, 0.8974], ["O", 0.7314, 0.7507, 0.6308], ["Ti", 0.291, 0.459, 0.2514], ["O", 0.8626, 0.2216, 0.422], ["N", 0.3737, 0.8147, 0.854], ["La", 0.1248, 0.5778, 0.4738], ["O", 0.5776, 0.6617, 0.0826], ["La", 0.1511, 0.2857, 0.9968], ["La", 0.6154, 0.1206, 0.971], ["N", 0.5063, 0.9557, 0.993], ["La", 0.0375, 0.7144, 0.92], ["La", 0.4994, 0.9137, 0.1919], ["O", 0.9486, 0.9362, 0.6281], ["O", 0.9354, 0.568, 0.5624], ["O", 0.0265, 0.4382, 0.3707], ["N", 0.5173, 0.2525, 0.8443], ["La", 0.4183, 0.2015, 0.2412], ["La", 0.6067, 0.5024, 0.2085], ["O", 0.3243, 0.0309, 0.1768], ["O", 0.5571, 0.0006, 0.7434], ["O", 0.3214, 0.8375, 0.3722], ["La", 0.9253, 0.0205, 0.0767], ["O", 0.6935, 0.5179, 0.8327], ["O", 0.2598, 0.5864, 0.3135], ["O", 0.2846, 0.0952, 0.82], ["O", 0.5216, 0.7986, 0.5604], ["O", 0.107, 0.9524, 0.3412], ["La", 0.3841, 0.6654, 0.0166], ["O", 0.6398, 0.3643, 0.0708], ["La", 0.2584, 0.1765, 0.506], ["La", 0.7655, 0.9389, 0.7326], ["O", 0.3719, 0.277, 0.6377], ["O", 0.8765, 0.7863, 0.8296], ["La", 0.007, 0.457, 0.7379], ["O", 0.6287, 0.7996, 0.8428], ["O", 0.1632, 0.4016, 0.181], ["La", 0.7464, 0.7287, 0.9858], ["O", 0.5919, 0.315, 0.3028], ["O", 0.8111, 0.1956, 0.0176], ["O", 0.345, 0.2699, 0.074], ["O", 0.1565, 0.4488, 0.6223], ["O", 0.1574, 0.6644, 0.0732], ["O", 0.0871, 0.652, 0.7533], ["O", 0.0354, 0.4245, 0.9344], ["La", 0.0804, 0.0359, 0.7351], ["La", 0.6625, 0.3669, 0.7289], ["La", 0.8988, 0.0014, 0.436], ["Ti", 0.9111, 0.2132, 0.5705], ["O", 0.3995, 0.4894, 0.1408], ["O", 0.8364, 0.8425, 0.108], ["O", 0.1378, 0.8802, 0.8363], ["O", 0.6956, 0.3428, 0.5477], ["N", 0.2625, 0.9702, 0.5684], ["O", 0.8436, 0.8185, 0.4426], ["O", 0.1238, 0.7753, 0.5238], ["O", 0.3149, 0.6381, 0.5825], ["O", 0.4166, 0.5582, 0.8562], ["La", 0.4646, 0.3913, 0.9713], ["La", 0.4919, 0.9936, 0.5619], ["La", 0.0074, 0.5318, 0.179], ["Ti", 0.3712, 0.2224, 0.7872], ["O", 0.2921, 0.3303, 0.8465], ["O", 0.5291, 0.4921, 0.6339], ["O", 0.0152, 0.6782, 0.2929], ["O", 0.7885, 0.5555, 0.2806], ["N", 0.6965, 0.9684, 0.5181], ["O", 0.0511, 0.1539, 0.5448], ["La", 0.4401, 0.6807, 0.4296], ["La", 0.1785, 0.7756, 0.2222], ["O", 0.8848, 0.5967, 0.0277], ["La", 0.5814, 0.6475, 0.7324], ["Ti", 0.2057, 0.8919, 0.4548], ["La", 0.9326, 0.7436, 0.6292], ["Ti", 0.8725, 0.1714, 0.8615], ["O", 0.8634, 0.1308, 0.7016], ["O", 0.6184, 0.7916, 0.3483], ["O", 0.2151, 0.1519, 0.3208], ["O", 0.5155, 0.5254, 0.3727]]}, "run_times": ["r²SCAN and HSE06 on the channel's crystal in our DFT code (8 atoms): 8 s on 16 vCPUs (Intel Xeon).", "melt, quench and vibrations of the glass with PET-MAD, 6 runs (101 atoms): 1,390 to 2,125 s each on 4 vCPUs (AMD EPYC).", "r²SCAN relaxation of the glass in our DFT code, 6 runs (101 atoms): 418 to 1,112 s each on 16 vCPUs (AMD EPYC, Intel Xeon).", "levels of the glass in our DFT code, once with HSE06 and twice with dielectric-dependent PBE0, 6 runs (101 atoms): 565 to 717 s each on 16 vCPUs (Intel Xeon).", "melt and quench of the insulator on the channel with PET-MAD, 10 runs (268 atoms): 666 to 2,121 s each on 16 vCPUs (AMD EPYC, Intel Xeon).", "r²SCAN relaxation of the stack in our DFT code, 10 runs (364 atoms): 307 to 1,078 s each on 16 vCPUs (Intel Xeon)."]}